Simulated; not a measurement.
{"formula": "Ca2ZrTiSi2O10", "space_group": "P-1", "property": "Seebeck coefficient against doping and temperature", "of": {"carriers": "holes"}, "method": {"name": "Boltzmann equation at a constant relaxation time, on r²SCAN's bands with spin–orbit coupling", "program": "The DFT code and BoltzTraP2 26.3.1", "known_error": "In our only tests with gaps over 1 eV in r²SCAN, on three oxides and TiCoSb, whose gaps reach 2.2 eV, it fell short of all 14 measured coefficients, typically by a third."}, "notes": ["BoltzTraP2 interpolated the bands from 338 k-points that symmetry leaves distinct, and misses further points near the edges by about 1 meV.", "Each mass is that of one parabolic band with as many holes and the same conductivity or Seebeck coefficient.", "The values without an axis are for grains of all orientations side by side. In so low a symmetry the axes are the conductivity's principal ones, which are found anew at each doping and temperature.", "While one sign of carrier conducts, the coefficient depends on how the relaxation time changes with energy, and not on its length. The second set of values has scattering in proportion to the density of states, which in doped crystals missed measurements by more, nearly always falling short, and sometimes had the wrong sign.", "Doping only moves the Fermi level in the static crystal's bands, which is crude at 10²¹ per cm³. Phonon drag and polarons are left out, and whether the crystal can be so doped or so heated isn't calculated.", "The remaining notes are on the crystal's structure and ground state.", "In a wide-gap oxide of Ti, V, Nb, Ta, Mo or W, the gap in r²SCAN is typically 0 to 15% below the measured edge of absorption, by our tests."], "caution": "Some of these results are doubtful; see the notes after them.", "structure": {"cell": {"a": 5.415, "b": 5.583, "c": 7.252, "alpha": 104.26, "beta": 102.65, "gamma": 106.41}, "sites": [["Ca", "2i", 0.3373, 0.6684, 0.7041], ["Zr", "1a", 0, 0, 0], ["Ti", "1b", 0, 0, 0.5], ["Si", "2i", 0.323, 0.6858, 0.2556], ["O", "2i", 0.0876, 0.9294, 0.7379], ["O", "2i", 0.0943, 0.6815, 0.3733], ["O", "2i", 0.2724, 0.3915, 0.1113], ["O", "2i", 0.323, 0.8888, 0.1289], ["O", "2i", 0.3894, 0.2396, 0.5691]], "relaxed_in": "r²SCAN", "starting_structure": "a calculated one from the Materials Project"}, "values": {"net_doping_per_cm3": [1e+18, 1e+19, 1e+20, 1e+21], "seebeck_coefficient_microvolt_per_K": {"300 K": [696, 498, 303, 138], "600 K": [798, 600, 403, 213], "900 K": [847, 649, 451, 256]}, "seebeck_coefficient_with_scattering_by_density_of_states_microvolt_per_K": {"300 K": [633, 435, 238, 60], "600 K": [724, 526, 329, 142], "900 K": [784, 586, 388, 197]}, "seebeck_coefficient_by_axis_microvolt_per_K": {"best conducting": {"300 K": [684, 486, 291, 126], "600 K": [790, 592, 395, 213], "900 K": [850, 652, 454, 261]}, "second": {"300 K": [704, 506, 311, 149], "600 K": [805, 607, 409, 213], "900 K": [839, 641, 443, 245]}, "third": {"300 K": [726, 528, 331, 152], "600 K": [807, 609, 411, 216], "900 K": [857, 659, 461, 266]}}, "conductivity_over_relaxation_time_1e18_per_ohm_m_s": {"300 K": [0.0079, 0.079, 0.79, 7.0], "600 K": [0.0059, 0.059, 0.58, 5.4], "900 K": [0.0046, 0.046, 0.45, 4.3]}, "conductivity_over_relaxation_time_by_axis_1e18_per_ohm_m_s": {"best conducting": {"300 K": [0.013, 0.13, 1.3, 10], "600 K": [0.0087, 0.086, 0.86, 7.8], "900 K": [0.0066, 0.066, 0.66, 6.3]}, "second": {"300 K": [0.0081, 0.081, 0.8, 7.5], "600 K": [0.0065, 0.065, 0.65, 6.0], "900 K": [0.005, 0.05, 0.5, 4.7]}, "third": {"300 K": [0.0029, 0.029, 0.29, 3.0], "600 K": [0.0025, 0.025, 0.25, 2.4], "900 K": [0.002, 0.02, 0.2, 1.9]}}, "fermi_level_below_the_valence_band_top_eV": {"300 K": [-0.15, -0.09, -0.03, 0.06], "600 K": [-0.36, -0.24, -0.12, 0.01], "900 K": [-0.6, -0.42, -0.24, -0.05]}, "conductivity_mass_in_electron_masses": {"300 K": [3.5, 3.5, 3.6, 4.0], "600 K": [4.8, 4.8, 4.8, 5.2], "900 K": [6.2, 6.2, 6.2, 6.6]}, "seebeck_mass_in_electron_masses": {"300 K": [4.8, 4.8, 4.8, 5.4], "600 K": [5.3, 5.3, 5.3, 5.4], "900 K": [5.2, 5.2, 5.2, 5.1]}, "highest_power_factor_over_relaxation_time_1e10_W_per_m_K2_s": {"300 K": 13, "600 K": 25, "900 K": 28}, "doping_at_that_power_factor_per_cm3": {"300 K": 1e+21, "600 K": 1e+21, "900 K": 1e+21}, "seebeck_coefficient_at_that_power_factor_microvolt_per_K": {"300 K": 138, "600 K": 213, "900 K": 256}, "gap_of_these_bands_eV": 3.67}, "ground_state": {"method": "r²SCAN", "program": "dft", "energy_above_hull_meV_per_atom": 10, "magnetic_order": "none"}, "notes_on_the_results": {"notes": ["The bands have a gap of 3.67 eV, against a gap of 3.67 eV without spin–orbit coupling.", "Within 0.3 eV of their top, the valence bands have maxima at the zone-boundary point k = (0, 0.5, −0.5) (one valley) and at a point near k = (0.01, 0.32, −0.08) (2 valleys, 0.14 eV lower). Here k is in the reciprocal axes of the conventional cell. Valleys with a barrier of under 15 meV between them count as one.", "The highest power factor is sought among the dopings of 10¹⁷ to 10²¹ per cm³ that give the coefficient the carriers' own sign, and leave the Fermi level within 0.5 eV of the gap. At 300, 600 and 900 K it is still rising at one of those limits."]}, "run_times": {"this_property": ["r²SCAN+SOC single point with band energies, 2 runs (16 atoms, 60 k-points): 51 s (bands at 255 k-points) and 1.8 min (bands at 123 k-points) on 16 vCPUs.", "BoltzTraP2, band interpolation and Boltzmann transport (16 atoms, 13 bands, 338 irreducible k-points): 5 s on 4 vCPUs (Intel Xeon).", "BoltzTraP2, band interpolation and search for valleys (16 atoms, 13 bands, 338 irreducible k-points): 2 s on 4 vCPUs (Intel Xeon).", "Together these used 43 vCPU-minutes."]}}